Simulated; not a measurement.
{"step": "CH3OH* → CH3* + OH*", "covered_by": "PhEt*, 3 in the cell, or 1.7 a nm²", "abbreviations": {"PhEt": "ethylbenzene, C8H10"}, "face": "Mo(110)", "about": "Part of a network of reactions for the thermal atomic layer deposition of Mo on itself. The slab was cut from the crystal at rev-vdW-DF2's lattice (a = 3.149 Å), and is 6.7 Å thick, with its lowest 50% of atoms held. In rev-vdW-DF2's tests of this slab with Cl, CO and an adatom, a finer k-mesh than the energies' moved an energy of adsorption by up to 0.03 eV (1.5%), a wider cell (where the site was the same) by 0.02 eV (0.8%), and more held layers by 0.02 eV (0.9%), where the percentages are of those energies' mean size. ", "method": "Plane-wave PAW DFT in our DFT code. rev-vdW-DF2 made the structures and vibrations, from starts that learned potentials proposed, and r²SCAN+rVV10, optB88-vdW and RPBE are single points on those structures. optB88-vdW is close kin to rev-vdW-DF2, so their agreement shows little. RPBE has no dispersion, so it binds large fragments too weakly, to the slab and to each other. A star marks what is adsorbed. Energies are electronic, with no zero-point energy unless they say so. PET-MAD ran with D3 dispersion. The slab is Mo100, with its lowest 50 atoms held, in a cell of 1.75 nm² by 25 Å, with a dipole correction. Its k-mesh is 2×2 shifted for structures and 3×3 for energies, which are extrapolated from a Gaussian smearing of 0.2 eV. Each energy had a search for lower electronic states. rev-vdW-DF2's also tested for a magnet, and the other methods have spin only where it found one. In a bond or a structure the slab's atoms are marked (s) and the layer's (l), and z is from the slab's highest atom under the layer alone. Atoms count as bonded within 1.22 times the sum of their covalent radii plus 0.1 Å, and hollows of different stacking aren't told apart. Wavenumbers are with the slab held still, so by the reduced mass the stretch of a bond to one of its atoms is too low, by up to about half where that atom is much the lighter. The layer is held still too, so the stretch of a heavy atom's bond to one of its light atoms can be several times too low. The layer's copies are spectators, and whatever the equation names is added to them. Every structure has that same count, which stay whole on the slab but are arranged anew, and its energy is taken against the layer alone, as its own search arranged it, which needn't be the lowest way. What is added can squeeze the spectators into the rest of a small cell, which can cost more than on a wide face at this coverage. Only a metal atom that is added, bare or in a complex, may bond to spectators, and not if one of its ligands is their like. Any other bond to one counts as another species, and so as another step. Whether such a layer would form, or last at a process's temperature, isn't tested here. Each reactant and product is at its lowest found, in a cell of its own with the whole layer.", "the_layer_alone_in_rev-vdW-DF2": {"copies_by_their_bonds": {"C to 1 Mo (×3); C to 2 Mo (×2); C to 3 Mo": 3}}, "search": "The learned potential PET-MAD began 18 scans and 40 guesses with the bonds half made, tried tops in 112 further arrangements of the spectators, and refined the lowest. DFT tried 3 of its lowest paths, and a lower one may exist. Moves between sites, of the spectators too, are taken to be faster than the step.", "known_errors": ["Against 15 barriers of small molecules on Ru, Rh, Ir and NiAl, derived from measurements (three are those of functionals that match molecular beams, one of them RPBE), the mean absolute error was 0.41 eV (46% of the mean size) in rev-vdW-DF2, 0.50 (55%) in r²SCAN+rVV10, 0.35 (39%) in optB88-vdW and 0.16 (18%) in RPBE. On average rev-vdW-DF2 put the 7 from the gas 0.56 eV (77%) too low, the 5 splittings on the surface 0.29 eV (31%) too low and the 3 recombinations 0.28 eV (22%) too high. In rev-vdW-DF2, 29 differences between them of over 0.2 eV (0.87 on average) were 58% off, and 86% had the right sign. So rev-vdW-DF2 missed our pass mark (0.2 eV and 25%, with differences under 50% off and 85% right in sign). RPBE met it. Trends between faces are barely tested. No measured case had a halogen, a precursor or a large ligand, or was on Mo or a silicide.", "That check is of clean faces. Among spectators only two values were checked, water's binding among O on Ru and CO's barrier to burning among O on Rh (with 0.44 of a layer, against the measured 0.5), and the mean absolute error was 0.18 eV (20% of the mean size) in rev-vdW-DF2, 0.33 (37%) in r²SCAN+rVV10, 0.18 (21%) in optB88-vdW and 0.27 (30%) in RPBE. These are too few for a pass.", "A lower arrangement may exist. A fragment that is no step's reactant has seldom had such a start.", "Of 161 random states and tops on covered faces, a search twice as long from another seed found one lower by over 0.1 eV for 29 (18%), by 1.12 eV at most, and only a higher one for 25. It found one for 1 of the 2 that had none.", "In 14 random cases with no spin in the narrower cells, VASP's r²SCAN+rVV10 gave the saddles' heights over their two ends within 0.008 eV of this program's on average (1.0% of their mean size), and 0.04 eV at worst."], "outcome": "The top is a saddle that was converged on DFT's forces, with a negative curvature along its mode. DFT relaxations from its two sides gave the structures before and after it. Those could stop at 0.05 eV/Å, so either may be a shelf and no true minimum.", "top_above_the_reactants_eV": {"covered": {"rev-vdW-DF2": 1.04, "r²SCAN+rVV10": 1.04, "optB88-vdW": 0.98, "RPBE": 1.07, "range": "0.09 eV, 9% of their mean size (0.06 eV without RPBE)"}, "clean": {"rev-vdW-DF2": 1.03, "r²SCAN+rVV10": 1.15, "optB88-vdW": 1.02, "RPBE": 1.25}}, "top_above_the_free_molecule_eV": {"covered": {"rev-vdW-DF2": 0.41, "r²SCAN+rVV10": 0.33, "optB88-vdW": 0.31, "RPBE": 1.22, "range": "0.91 eV, 160% of their mean size (0.10 eV without RPBE)", "signs": "agree"}, "clean": {"rev-vdW-DF2": 0.19, "r²SCAN+rVV10": 0.19, "optB88-vdW": 0.15, "RPBE": 0.98}}, "top_above_the_products_eV": {"covered": {"rev-vdW-DF2": 2.97, "r²SCAN+rVV10": 3.2, "optB88-vdW": 2.87, "RPBE": 2.54, "range": "0.66 eV, 23% of their mean size (0.33 eV without RPBE)"}, "clean": {"rev-vdW-DF2": 2.99, "r²SCAN+rVV10": 3.33, "optB88-vdW": 2.93, "RPBE": 2.82}}, "reaction_energy_eV": {"covered": {"rev-vdW-DF2": -1.94, "r²SCAN+rVV10": -2.16, "optB88-vdW": -1.88, "RPBE": -1.47, "range": "0.69 eV, 37% of their mean size (0.28 eV without RPBE)", "signs": "agree"}, "clean": {"rev-vdW-DF2": -1.97, "r²SCAN+rVV10": -2.18, "optB88-vdW": -1.91, "RPBE": -1.57}}, "rise_of_the_top_from_the_clean_face_eV": {"rev-vdW-DF2": 0.23, "r²SCAN+rVV10": 0.14, "optB88-vdW": 0.17, "RPBE": 0.24, "range": "0.10 eV, 51% of their mean size (0.09 eV without RPBE)", "signs": "agree"}, "rates": {"about": "By transition-state theory, at kT/h over the highest in free energy of the top and the two sides, with no tunnelling, diffusion or count of equivalent paths. Where two fragments meet, a constant is per site, and is to be multiplied by both coverages. The adsorbate's atoms vibrate harmonically on a rigid slab, with imaginary modes and those under 50 cm⁻¹ raised to that, which understates the entropy of what is loosely bound. They leave out the layer's own vibrations and the entropy of its arrangements.", "°C": [200, 300, 400], "forward": {"rev-vdW-DF2_zero_point_change_to_the_top_eV": -0.16, "rev-vdW-DF2_prefactor_over_the_top_at_300_°C_per_s": "1.5e+13", "log10_rate_constant_per_s": {"rev-vdW-DF2": [3.7, 5.5, 6.7], "r²SCAN+rVV10": [3.7, 5.5, 6.7], "optB88-vdW": [4.3, 5.9, 7.1], "RPBE": [3.4, 5.2, 6.5], "range": [0.9, 0.7, 0.6], "range_without_RPBE": [0.6, 0.4, 0.4]}}, "backward": {"rev-vdW-DF2_zero_point_change_to_the_top_eV": 0.0, "rev-vdW-DF2_prefactor_over_the_top_at_300_°C_per_s": "2.1e+14", "log10_rate_constant_per_s": {"rev-vdW-DF2": [-17.4, -11.8, -7.8], "r²SCAN+rVV10": [-19.8, -13.7, -9.5], "optB88-vdW": [-16.3, -10.8, -7.0], "RPBE": [-12.8, -8.0, -4.6], "range": [7.0, 5.7, 4.9], "range_without_RPBE": [3.5, 2.9, 2.5]}}, "from_the_gas": {"about": "Of an ideal gas that is trapped at every collision, and then either leaves or takes this step, on 15 sites a nm². It assumes a free way to where the path begins, which may be a ready hole in the layer, so the real chance may be orders of magnitude lower.", "collisions_per_site_and_s_at_10_Pa": [14000.0, 13000.0, 12000.0], "log10_chance_per_collision_if_the_way_in_is_free": {"rev-vdW-DF2": [-6.3, -5.5, -5.0], "r²SCAN+rVV10": [-5.4, -4.8, -4.3], "optB88-vdW": [-5.2, -4.7, -4.2], "RPBE": [-14.8, -12.6, -10.9], "range": [9.6, 7.9, 6.7], "range_without_RPBE": [1.1, 0.8, 0.8]}}}, "in_rev-vdW-DF2": {"apart": {"CH3OH*": "O to 1 Mo", "CH3*": "C to 3 Mo", "OH*": "O to 3 Mo"}, "along_the_path": {"before": {"eV_against_the_top_on_the_structures_mesh": -0.81, "parting_C1–O5_Å": 1.46, "bonded": "O to 2 Mo"}, "top": {"eV_against_the_top_on_the_structures_mesh": 0.0, "parting_C1–O5_Å": 2.1, "bonded": "O to 2 Mo"}, "after": {"eV_against_the_top_on_the_structures_mesh": -2.6, "parting_C1–O5_Å": 3.72, "bonded": "C to 3 Mo; O to 2 Mo"}}, "at_the_top": {"bonds_to_the_slab_Å": {"O5–Mo(s)": [2.2, 2.21]}, "own_bonds_Å": {"C1–H2": 1.09, "C1–H3": 1.09, "C1–H4": 1.09, "O5–H6": 0.98}, "bader_charge_e": -0.48, "bader_charges_e": {"C1": -0.01, "H2": 0.04, "H3": 0.03, "H4": 0.03, "O5": -1.08, "H6": 0.51}, "work_function_eV": {"the_layer_alone": 3.58, "with_it": 3.52}, "moment_of_the_cell_μB": 0.48, "wavenumbers_cm-1": "413i 55 77 96 162 247 319 531 551 586 721 815 1356 1358 2993 3153 3182 3413", "to_the_nearest_spectators_Å": ["H3–H(l) 2.83", "C1–H(l) 3.57", "H3–H(l) 3.99"], "structure_Å": "C1 0.00 0.00 3.29; H2 1.07 -0.13 3.40; H3 -0.57 -0.79 2.81; H4 -0.52 0.65 3.99; O5 0.03 1.30 1.65; H6 -0.02 2.19 2.07; Mo(s) -1.30 1.25 -0.10; Mo(s) 1.41 1.18 -0.07; H(l) 1.16 -2.98 2.37; H(l) -3.41 0.83 2.67; H(l) -4.27 -2.29 2.93"}}, "notes": ["Some of the clean face's values are from a cell of another width.", "In RPBE the reactant lies above the free molecule at this structure, so barriers and rates from that state mean little there."], "run_times": ["a search for a fragment's layers with the learned potential PET-MAD (226 atoms): 3,383 s on 16 vCPUs (AMD EPYC).", "anneals by molecular dynamics, and relaxations with a learned potential, and not DFT (154 atoms): 136 s on one shared H100.", "relaxations with a learned potential, and not DFT (154 atoms): 2 s on one shared H100.", "rev-vdW-DF2 relaxation of a slab in our DFT code, 5 runs (154 atoms): 256 to 878 s each on 16 vCPUs (AMD EPYC, Intel Xeon).", "a run of our DFT code that needed more memory, 2 runs (154 to 160 atoms): 186 to 692 s each on 16 vCPUs (AMD EPYC).", "rev-vdW-DF2 single point on a slab in our DFT code, with a search for lower electronic states, 3 runs (154 to 160 atoms): 259 to 612 s each on 32 vCPUs (AMD EPYC, Intel Xeon).", "a search for a fragment's poses with the learned potential PET-MAD (106 atoms): 229 s on 16 vCPUs (AMD EPYC).", "a search for a step's saddles with the learned potential PET-MAD, 2 runs (106 to 160 atoms): 2,174 to 4,564 s each on 16 vCPUs (AMD EPYC).", "a search for a fragment's poses among spectators with the learned potential PET-MAD (160 atoms): 1,062 s on 16 vCPUs (Intel Xeon).", "rev-vdW-DF2 search for a saddle and its ends in our DFT code, with the learned potential PET-MAD choosing the steps, 2 runs (160 atoms): 3,145 to 4,203 s each on 16 vCPUs (AMD EPYC).", "rev-vdW-DF2 single point on a slab in our DFT code, with a search for lower electronic states, 2 runs (154 atoms): 61 to 548 s each on 16 vCPUs (AMD EPYC).", "r²SCAN+rVV10 single point on a slab in our DFT code, with a search for lower electronic states (154 atoms): 332 s on 16 vCPUs (AMD EPYC).", "optB88-vdW single point on a slab in our DFT code, with a search for lower electronic states (154 atoms): 117 s on 16 vCPUs (AMD EPYC).", "RPBE single point on a slab in our DFT code, with a search for lower electronic states (154 atoms): 88 s on 16 vCPUs (AMD EPYC).", "r²SCAN+rVV10 single point on a slab in our DFT code, with a search for lower electronic states, 2 runs (160 atoms): 320 to 548 s each on 32 vCPUs (AMD EPYC, Intel Xeon).", "optB88-vdW single point on a slab in our DFT code, with a search for lower electronic states, 2 runs (160 atoms): 245 to 737 s each on 32 vCPUs (AMD EPYC, Intel Xeon).", "RPBE single point on a slab in our DFT code, with a search for lower electronic states, 2 runs (160 atoms): 193 to 319 s each on 32 vCPUs (Intel Xeon).", "rev-vdW-DF2 force constants of an adsorbate by finite differences in our DFT code, 2 runs (160 atoms): 2,829 to 3,642 s each on 16 vCPUs (AMD EPYC)."]}